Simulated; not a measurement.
{"formula": "Ag2GeTeS2", "space_group": "Imm2", "property": "point defect", "of": {"defect": "Te on Ge's site"}, "method": {"name": "r²SCAN+rVV10 supercell at one k-point, searched from several starting structures in PBEsol, corrected for its size, and set against HSE06's band edges", "program": "VASP 6.6.1, with our DFT code for the band edges and the permittivity, and pydefect 0.10.1 for the correction"}, "notes": ["The remaining notes are on the crystal's structure and ground state.", "r²SCAN+rVV10 puts Cu's and Ag's filled d levels too high, so such a compound's gap is typically 0.6 to 1.1 eV too narrow, and can close."], "caution": "Some of these results are doubtful; see the notes after them.", "values": {"host_band_gap_eV": 0.98, "stable_charges": [1, 0], "transition_levels": [{"charges": "+1/0", "above_valence_band_eV": 0.04, "below_conduction_band_eV": 0.95}], "formation_energy_with_fermi_level_at_valence_band_top_eV": {"+1": 1.38, "0": 1.41, "-1": 2.48, "-2": 3.84}, "formation_energy_with_fermi_level_in_mid_gap_eV": 1.41, "growth_for_these_energies": {"favours_the_defect": "most", "chemical_potentials_from_elements_at_0_K_eV": {"Te": 0.0, "Ge": -0.56}, "in_equilibrium_with": ["the phases into which the crystal would decompose, in its place", "elemental Te", "solid Ag₂Te from the Materials Project", "solid GeS₂ from the Materials Project", "solid Ag₂GeS₃ from our own calculations"]}, "opposite_growth": {"chemical_potentials_from_elements_at_0_K_eV": {"Te": -0.24, "Ge": 0.0}, "in_equilibrium_with": ["the phases into which the crystal would decompose, in its place", "elemental Ag", "elemental Ge", "solid Ag₂Te from the Materials Project"], "adds_to_formation_energy_eV": 0.81}, "unpaired_electrons": {"+1": 1, "0": 0}}, "structure": {"cell": {"a": 4.113, "b": 11.938, "c": 6.065}, "sites": [["Ag", "4d", 0, 0.3204, 0], ["Ge", "2a", 0, 0, 0.0779], ["Te", "2b", 0, 0.5, 0.3006], ["S", "4d", 0, 0.1577, 0.2643]], "relaxed_in": "r²SCAN+rVV10", "starting_structure": "a calculated one, made by putting other elements into a structure from the Materials Project or the Crystallography Open Database and relaxing it with the learned potential PET-OMat"}, "ground_state": {"method": "r²SCAN+rVV10", "program": "our DFT code", "energy_above_hull_meV_per_atom": 37, "magnetic_order": "none"}, "notes_on_the_results": {"notes": ["Charges from +2 to −2 were calculated, in a supercell of 48 atoms whose images lie 10.2 Å apart. There, at one mean-value k-point, away from Γ, VASP relaxed 20 defect structures with PBEsol, and then, with r²SCAN+rVV10, the best at each charge that the defect held. A relaxation stops, often at its first step in the second functional, once it is predicted to gain under 4 meV more in the first or 8 meV in the second, and that gain is counted. One that runs out of steps may have up to 50 meV left. The size correction (after Kumagai and Oba) uses a static permittivity of 9.9 to 12.3 by axis, from our DFT code's perturbation theory with r²SCAN. That functional gives this crystal a direct gap of only 0.42 eV, so the permittivity is a rough one, from a coarse k-mesh that avoids the points of high symmetry.", "Aligned by the mean electrostatic potential, HSE06's valence-band top lies 0.39 eV below r²SCAN+rVV10's, and its conduction-band bottom 0.20 eV above r²SCAN+rVV10's, whose gap is 0.39 eV with the supercell's settings. These values leave out spin–orbit coupling, which hardly changes the ground state's gap. Unless it is said below, a deep level stays put while those edges move, so its depth changes by that edge's shift.", "No negative state was found to be stable in the gap (though the crossing (0/−1) lies only 0.08 eV inside the conduction band).", "At a charge of +1, with one unpaired electron and 65% of the atoms' spin on two Te and two S, it has 2 S at 2.43 Å and 2 Te at 2.97 to 3.04 Å, where Ge had 2 S at 2.20 Å and 2 Te at 2.66 Å. At a charge of 0, it has 2 S at 2.44 Å and 2 Te at 3.11 Å, where Ge had 2 S at 2.20 Å and 2 Te at 2.66 Å, and lies 0.4 Å off the site.", "At a charge of −2 it or the atoms near it can rearrange, but the best such structure that was found misses being stable by 0.46 eV where it comes nearest: it has 2 S at 2.47 Å, 1 Ge at 2.76 Å and 1 Te at 3.19 Å, where Ge had 2 S at 2.20 Å and 2 Te at 2.66 Å (of which 1 Te is now 3.47 Å away), and lies 0.8 Å off the site, and one Te atom has moved 0.8 Å away from the defect's site.", "These energies put the crystal 37 meV per atom above its competing phases of other formulas, so it is taken as level with them, which narrows the chemical potentials' range or fixes them.", "With the Fermi level at the valence-band top, the formation energy is 2.45 eV at a charge of +2. By these runs that charge is never stable, and in a larger cell the defect may not keep it.", "The level (+1/0) lies inside r²SCAN's own valence band, and would leave the gap if it moved with that edge to HSE06's. The level (+1/0) lies so near the valence-band top that the charge +1 may not be stable. Only the nearest neighbours are listed, so longer bonds may be left out."], "on_the_method": {"known_error": "This sort of defect wasn't checked systematically, but donors' levels deeper than 0.1 eV were 0.4 eV from measured ones on average, and anion vacancies' 0.6 eV; formation energies were 0.5 eV off for Schottky and Frenkel pairs, nearly all in halides, and a like calculation of neutral oxygen vacancies was 0.8 eV off."}}, "run_times": {"this_property": ["Our DFT code, r²SCAN single point, 2 runs (6 atoms): 9 s (64 k-points) and 15 s (240 k-points) on 4 vCPUs (AMD EPYC).", "Our DFT code, r²SCAN single point with band energies, 2 runs (6 atoms, 144 k-points): 9 s (bands at 4 k-points) and 29 s (bands at 162 k-points) on 4 vCPUs (AMD EPYC).", "Our DFT code, HSE06 single point with band energies (6 atoms, 135 k-points, bands at 1 k-point): 70 s on 16 vCPUs (AMD EPYC).", "Our DFT code, HSE06 single point (6 atoms, 135 k-points): 60 s on 16 vCPUs (AMD EPYC).", "Our DFT code, r²SCAN single point with band energies (6 atoms, 135 k-points, bands at 4 k-points): 11 s on 4 vCPUs (Intel Xeon 6975P-C).", "Our DFT code, r²SCAN DFPT permittivity and Born charges with their ground state (6 atoms, 48 k-points): 1.7 min on 4 vCPUs (AMD EPYC).", "Our DFT code, r²SCAN DFPT Γ-point phonons with their ground state (6 atoms, 48 k-points): 5.9 min on 4 vCPUs (AMD EPYC 9R45).", "pydefect, finite-size charge corrections, 19 runs: 2 to 3 s each on 4 vCPUs, summing to 42 s.", "Its runs, timed or not, include those on the perfect crystal, and any on an element, but not those behind its hull of competing phases."]}}